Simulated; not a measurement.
{"formula": "Rb6H5Cl", "space_group": "C2/m", "property": "band gap", "method": {"name": "HSE06, without phonons or spin–orbit coupling, but for the values that name the coupling", "program": "dft"}, "notes": ["Coordinates of k are in the reciprocal axes of the conventional cell."], "values": {"band_gap_eV": 4.4, "gap_type": "direct", "valence_top_at": "Γ", "conduction_bottom_at": "Γ", "least_direct_gap_eV": 4.4, "band_gap_with_spin_orbit_eV": 4.4}, "structure": {"cell": {"a": 7.457, "b": 12.915, "c": 7.444, "beta": 109.5}, "sites": [["Rb", "4i", 0.2385, 0, 0.7641], ["Rb", "8j", 0.2377, 0.1756, 0.2443], ["H", "2a", 0, 0, 0], ["H", "4g", 0, 0.3351, 0], ["H", "4h", 0, 0.1671, 0.5], ["Cl", "2d", 0, 0.5, 0.5]], "relaxed_in": "r²SCAN+rVV10", "starting_structure": "a calculated one from the Alexandria database"}, "ground_state": {"method": "r²SCAN+rVV10", "program": "dft", "energy_above_hull_meV_per_atom": 11, "band_gap_eV": 3.73, "magnetic_order": "none"}, "notes_on_the_results": {"notes": ["The conduction bands are as low at the zone-boundary point k = (0, 1, 0), to within 0.01 eV.", "Spin–orbit coupling doesn't change the gap in r²SCAN on this structure, and so is taken not to change HSE06's."], "on_the_method": {"known_error": "In our tests on ten ionic halides to which it gave 4 to 6 eV, HSE06 was 1.1 to 2.6 eV narrower than the measured band gap."}}, "run_times": {"this_property": ["HSE06 single point with band energies (12 atoms, 3×3×3 k-mesh, bands at 5 k-points): 9 s on 16 vCPUs (Intel Xeon).", "r²SCAN single point, 2 runs (12 atoms): 6 s (3×3×3 k-mesh) and 14 s (5×5×5 k-mesh) on 4 vCPUs.", "r²SCAN single point with band energies (12 atoms, 3×3×3 k-mesh, bands at 76 k-points): 5 s on 16 vCPUs (Intel Xeon).", "r²SCAN single point with band energies (12 atoms, 3×3×3 k-mesh, bands at 18 k-points): 8 s on 4 vCPUs (AMD EPYC).", "r²SCAN+SOC single point with band energies (12 atoms, 3×3×3 k-mesh, with a search for the band edges over many further k-points): 7 s on 16 vCPUs (Intel Xeon).", "Together these used 7.5 vCPU-minutes.", "Of these, the runs added for a study of the band edges with spin–orbit coupling (methods run: r²SCAN, r²SCAN+SOC) used 5.1 vCPU-minutes.", "A calculation may also rest on runs that weren't added for it."]}}